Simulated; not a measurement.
{"formula": "CrCoNi14", "space_group": "Amm2", "property": "orbital make-up of the electronic states", "method": {"name": "r²SCAN, with Löwdin's projections of the states", "program": "our DFT code", "known_error": "In our tests on 61 crystals, our DFT code and VASP agreed within 0.05 eV on a centre and 1 point on a share nine times in ten, but another choice of orbitals often changes a share by 10 to 60% of itself, and typically moves a centre by 0.1 eV, or by 0.3 for an early metal's d and 0.7 for a metal's p."}, "notes": ["Our DFT code projects the states on free atoms' orbitals, made orthogonal by Löwdin's method, and our own script averages over energy, so counts and shares are approximate.", "A shell's centre is the mean energy of the middle 80% of its filled states, over all its element's atoms, and its marks are the means around their 10% and 90% points. Its count includes its share of the bonds, so a formally empty shell has one too.", "Energies are from the Fermi level, and states are counted down to −12 eV, or −17 for Cr 3d. A shell may have gaps between its marks, so its centre is a mean and needn't be a level. Weight in a distant band can pull a mark far out, and the centre too.", "Densities of states are of both spins, and are converged to about 5%, except beside narrow peaks and in dips. Those at the Fermi level are averaged over about 0.1 eV, so beside a steep edge they take in its tail.", "The rest of the states lies in shells that aren't named, such as most elements' outer s, or in no orbital, as between the atoms. Most metals' empty p shells aren't projected on, so their neighbours' counts and shares take in part of that weight.", "The remaining notes are on the crystal's structure and ground state.", "r²SCAN puts the magnetic metals Cr, Fe and Co too low in energy beside many of their compounds, so one that has been made can seem unstable, most of all where that element is among its competing phases.", "r²SCAN can give a metal moments that are too large, or that the real one lacks, and can choose the wrong order."], "structure": {"cell": {"a": 8.094, "b": 4.942, "c": 8.562}, "sites": [["Cr", "2a", 0, 0, 0], ["Co", "2a", 0, 0, 0.4994], ["Ni", "2b", 0.5, 0, 0.1693], ["Ni", "2b", 0.5, 0, 0.6685], ["Ni", "4c", 0.2522, 0, 0.8359], ["Ni", "4c", 0.2472, 0, 0.3368], ["Ni", "4d", 0, 0.249, 0.7494], ["Ni", "4e", 0.5, 0.2507, 0.9176], ["Ni", "8f", 0.2513, 0.2509, 0.0859]], "relaxed_in": "r²SCAN", "starting_structure": "a calculated one from the Alexandria database"}, "values": {"filled_shells": {"Cr 3d": {"electrons_per_atom": 5.2, "centre_eV": -2.0, "lower_mark_eV": -4.8, "upper_mark_eV": -0.2}, "Co 3d": {"electrons_per_atom": 7.7, "centre_eV": -2.77, "lower_mark_eV": -4.8, "upper_mark_eV": -0.7}, "Ni 3d": {"electrons_per_atom": 8.8, "centre_eV": -2.34, "lower_mark_eV": -4.3, "upper_mark_eV": -0.7}}, "states_at_the_fermi_level_per_eV_per_atom": 1.13, "mean_states_per_eV_per_atom_in_ranges_from_the_fermi_level": {"−1.5 to 0 eV": 1.79, "−0.3 to 0 eV": 1.24, "0 to 0.3 eV": 1.14, "0 to 1.5 eV": 0.7}, "shares_at_the_fermi_level_percent": {"Ni 3d": 78, "Cr 3d": 8, "Co 3d": 6, "the rest": 7}, "states_at_the_fermi_level_per_eV_per_atom_of_its_element": {"Cr 3d": 1.52, "Co 3d": 1.11, "Ni 3d": 1.02}}, "ground_state": {"method": "r²SCAN", "program": "our DFT code", "energy_above_hull_meV_per_atom": 49, "magnetic_order": "ferromagnetic"}, "notes_on_the_results": {"notes": ["Within 1.5 eV of the Fermi level the density of states, per eV and atom and averaged over about 0.1 eV, is highest (2.83) at −1.20 eV. Within 1.5 eV of the Fermi level it is lowest (0.27) at the upper end of that range."]}, "run_times": {"this_property": ["Our DFT code, r²SCAN single point with density of states (16 atoms, 320 k-points, 1,800-point k-mesh for the density of states, spin-polarised): 9.4 min on 16 vCPUs (Intel Xeon)."]}}